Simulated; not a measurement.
{"formula": "NbSbO4", "space_group": "Pnna", "property": "electronic permittivity and Born charges", "method": {"name": "HSE06 perturbation theory, with the ions held, on the structure from r²SCAN", "program": "dft", "known_error": "In our tests of HSE06 on 19 crystals without moments, the electronic permittivity was typically 2% from the measured one, and at worst 35% too low."}, "notes": ["Those differ slightly, which adds to the error of any difference between the runs, and can by itself fail a check.", "The indices and the reflectance, at normal incidence, hold well below the gap and above the vibrations, and the polarisability is by Clausius and Mossotti's relation. A single permittivity is a mean over directions, and the single index and the reflectance follow from the mean electronic permittivity. The principal indices are listed lowest first, and the birefringence is their spread.", "Tensors have x along a and y in the plane of a and b, and a Born tensor is that of the atom at its site's listed position, with a row for each direction of the field. An element's sites are numbered in the structure's order.", "The values leave out spin–orbit coupling.", "The remaining notes are on the crystal's structure and ground state.", "The gap in r²SCAN is typically 20 to 30% too narrow, by our tests."], "caution": "Some of these results are doubtful; see the notes after them.", "structure": {"cell": {"a": 5.585, "b": 11.889, "c": 4.994}, "sites": [["Nb", "4d", 0.1358, 0.25, 0.25], ["Sb", "4c", 0.25, 0, 0.6929], ["O", "8e", 0.0792, 0.0949, 0.4175], ["O", "8e", 0.1537, 0.6991, 0.5078]], "relaxed_in": "r²SCAN", "starting_structure": "a calculated one from the Materials Project"}, "values": {"electronic_permittivity": 5.13, "refractive_index": 2.27, "principal_refractive_indices": [2.247, 2.248, 2.301], "birefringence": 0.054, "reflectance_below_the_gap": 0.15, "electronic_polarisability_Å3_per_formula_unit": 11.5, "electronic_permittivity_tensor": [[5.3, 0, 0], [0, 5.05, 0], [0, 0, 5.05]], "born_charges_e": [{"site": "Nb", "mean": 7.49, "tensor": [[7.41, 0, 0], [0, 6.8, -0.48], [0, 0.88, 8.24]]}, {"site": "Sb", "mean": 4.14, "tensor": [[4.58, 0.16, 0], [0.6, 4.4, 0], [0, 0, 3.44]]}, {"site": "O1", "mean": -2.78, "tensor": [[-2.6, -0.34, -1.01], [-0.53, -3.63, 1.37], [-0.43, 1.13, -2.1]]}, {"site": "O2", "mean": -3.04, "tensor": [[-3.4, -0.33, 2.15], [-0.18, -1.97, 0.61], [2.29, 0.69, -3.74]]}]}, "measured": ["Measured on SbNbO4 (stibiocolumbite, Pna21): refractive index 2.46 (at 589 nm, greatest principal value).", "Measured on SbNbO4 (stibiocolumbite, Pna21): refractive index 2.42 (at 589 nm, least principal value)."], "ground_state": {"method": "r²SCAN", "program": "dft", "energy_above_hull_meV_per_atom": 0, "magnetic_order": "none"}, "notes_on_the_results": {"notes": ["The field's k-mesh was a little too coarse. So HSE06's response is corrected by two thirds of the change that r²SCAN shows from that mesh to a converged one, since HSE06's electronic permittivity changed by about that share in our tests. Uncorrected, the mean electronic permittivity is 5.00.", "The structure's stability wasn't tested in HSE06. In r²SCAN a vibration at Γ is imaginary, at 39i cm⁻¹."]}, "run_times": {"this_property": ["HSE06 single point (24 atoms, 8 k-points): 15 s on 16 vCPUs (Intel Xeon).", "HSE06 DFPT permittivity and Born charges with their ground state (24 atoms, 8 k-points): 16 min on 16 vCPUs (Intel Xeon).", "r²SCAN DFPT permittivity and Born charges with their ground state (24 atoms, 8 k-points): 8.1 min on 4 vCPUs (Intel Xeon).", "r²SCAN DFPT permittivity and Born charges with their ground state (24 atoms, 24 k-points, further k-points of its own for the field's response): 28 s on 16 vCPUs (AMD EPYC).", "Together these used 4.9 vCPU-hours."]}}